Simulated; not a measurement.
{"formula": "La5Si2C2", "space_group": "Pbam", "property": "electric field gradients and quadrupole couplings", "method": {"name": "r²SCAN", "program": "dft", "known_error": "In our tests on 74 crystals, none a known magnet or with a U, 83 quadrupole couplings lay typically 10% from the measured ones, but small ones can be far off, and in four salts with nearly degenerate d orbitals Fe's Mössbauer splittings were mostly 1.6 to 3 times too large."}, "notes": ["The gradients are for atoms at rest. Vzz is the tensor's principal value of largest size. A coupling is the size of eQVzz/h, for the isotope's tabulated quadrupole moment Q (Stone, IAEA, INDC(NDS)-0833, 2021). A site's number counts its element's sites in the structure's order.", "The gradients are those of the magnetic state, whose order, uneven filling of the orbitals or slight distortion can give a site a gradient or an asymmetry that the structure's symmetry forbids. Where it makes a site's atoms differ, the largest is given. An NQR line leaves out the hyperfine field of that order, which would split it.", "The remaining notes are on the crystal's structure and ground state.", "r²SCAN can give a metal moments that are too large, or that the real one lacks, and can choose the wrong order."], "caution": "Some of these results are doubtful; see the notes after them.", "values": {"sites": {"La1": {"Vzz_1e21_V_per_m2": 37.0, "asymmetry": 0.27, "Vzz_axis": "at 90° to its shortest bond (to Si)", "isotope": "139La", "quadrupole_coupling_size_MHz": 184, "highest_NQR_line_MHz": 39.1}, "La2": {"Vzz_1e21_V_per_m2": -4.61, "asymmetry": 0.4, "Vzz_axis": "at 81° to its shortest bond (to C)", "isotope": "139La", "quadrupole_coupling_size_MHz": 22.9, "highest_NQR_line_MHz": 4.84}, "La3": {"Vzz_1e21_V_per_m2": 5.51, "asymmetry": 0.56, "Vzz_axis": "at 52° to its shortest bond (to C)", "isotope": "139La", "quadrupole_coupling_size_MHz": 27.5, "highest_NQR_line_MHz": 5.69}, "Si": {"Vzz_1e21_V_per_m2": -1.92, "asymmetry": 0.56}, "C": {"Vzz_1e21_V_per_m2": -3.32, "asymmetry": 0.32}}}, "structure": {"cell": {"a": 8.196, "b": 12.954, "c": 4.314}, "sites": [["La", "2a", 0, 0, 0], ["La", "4g", 0.1785, 0.2883, 0], ["La", "4h", 0.1655, 0.5625, 0.5], ["Si", "4h", 0.0399, 0.8286, 0.5], ["C", "4g", 0.0425, 0.4542, 0]], "relaxed_in": "r²SCAN", "starting_structure": "a guess, made by putting other elements into another crystal's structure, and relaxing or resizing it with learned potentials"}, "ground_state": {"method": "r²SCAN", "program": "dft", "energy_above_hull_meV_per_atom": 0, "magnetic_order": "antiferromagnetic"}, "notes_on_the_results": {"notes": ["At Si and C, a coarser mesh of k-points may change the gradient by up to a quarter, or by 0.04 × 10²¹ V/m² where it is small."]}, "run_times": {"this_property": ["r²SCAN single point with electric field gradients, 2 runs (18 atoms, spin-polarised): 70 s (210 k-points) and 2.3 min (432 k-points) on 16 vCPUs (AMD EPYC)."]}}